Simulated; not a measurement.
{"series": "dissociative adsorption, as the site changes (reaction: Si₂H₆(g) → SiH₃* + SiH₃*; crystal: InAs; face: (001)-β2(2×4); cover of the other sites: none)", "what_changes": "the site", "about": "These values are gathered from the members' own records, and the series may have further members that aren't given here. A pair of members is compared in the methods that have both. The methods disagree on it if two put it in opposite orders, each by more than any stated margin, and it's otherwise too close to tell if one is within that margin. Signs are counted likewise. A percentage is null where the mean size is within the margin. Agreement between methods doesn't show that they're right.", "quantities": [{"quantity": "the barrier from the lowest earlier minimum on the surface to the saddle, in eV", "methods_and_checks": ["Plane-wave PAW DFT on slabs in the DFT code, with no zero-point terms. A learned potential proposed the structures, r²SCAN+rVV10 converged them, and any other method is a single point on those. This sort of step missed our check against measurements. Against 3 measured activation energies of hydrides' and HCl's sticking on Si(001) and Ge(001), with zero-point terms added and the lowest of our mechanisms for each, r²SCAN+rVV10 was off by 0.33 eV on average (98% of their mean size), and too low in each. On the same structures the error was 0.26 eV (77%) in HSE06-D3(BJ), 0.21 eV (62%) in rev-vdW-DF2, 0.19 eV (57%) in RPBE. An apparent activation energy of sticking is only a rough measure of the saddle's energy from the gas. RPBE has no dispersion term, so can put a state that dispersion binds, as it does a large adsorbed molecule, far too high. The methods' agreement is therefore also counted without it."], "members": [{"member": "at a threefold atom at the trench's edge and the dimer atom that it bears (bare In and bare As)", "r²SCAN+rVV10": 1.4, "HSE06-D3(BJ)": 1.42, "rev-vdW-DF2": 1.37, "RPBE": 1.32}, {"member": "at the two atoms of one dimer (bare As and bare As)", "note": "Its own record lists a doubt. ", "r²SCAN+rVV10": 1.89, "HSE06-D3(BJ)": 1.97, "rev-vdW-DF2": 1.67, "RPBE": 1.53}], "agreement": {"margin": 0.03, "all methods but RPBE": {"on_each_member's_sign": {"agree": 2, "disagree": 0}, "on_each_pair's_order": {"agree": 1, "disagree": 0}}, "all methods": {"on_each_member's_sign": {"agree": 2, "disagree": 0}, "on_each_pair's_order": {"agree": 1, "disagree": 0}}, "HSE06-D3(BJ) against r²SCAN+rVV10": {"on_each_member's_sign": {"agree": 2, "disagree": 0}, "on_each_pair's_order": {"agree": 1, "disagree": 0}, "mean_difference": 0.05, "mean_absolute_difference_as_percent_of_the_mean_size": 3.0, "mean_absolute_difference_in_changes_between_members_as_percent_of_their_mean_size": 12.2}, "rev-vdW-DF2 against r²SCAN+rVV10": {"on_each_member's_sign": {"agree": 2, "disagree": 0}, "on_each_pair's_order": {"agree": 1, "disagree": 0}, "mean_difference": -0.125, "mean_absolute_difference_as_percent_of_the_mean_size": 7.6, "mean_absolute_difference_in_changes_between_members_as_percent_of_their_mean_size": 38.8}, "RPBE against r²SCAN+rVV10": {"on_each_member's_sign": {"agree": 2, "disagree": 0}, "on_each_pair's_order": {"agree": 1, "disagree": 0}, "mean_difference": -0.22, "mean_absolute_difference_as_percent_of_the_mean_size": 13.4, "mean_absolute_difference_in_changes_between_members_as_percent_of_their_mean_size": 57.1}}}, {"quantity": "the largest rise on the whole way from the reactants to the products, any desorption included, in eV", "methods_and_checks": ["Plane-wave PAW DFT on slabs in the DFT code, with no zero-point terms. A learned potential proposed the structures, r²SCAN+rVV10 converged them, and any other method is a single point on those. This sort of step missed our check against measurements. Against 3 measured activation energies of hydrides' and HCl's sticking on Si(001) and Ge(001), with zero-point terms added and the lowest of our mechanisms for each, r²SCAN+rVV10 was off by 0.33 eV on average (98% of their mean size), and too low in each. On the same structures the error was 0.26 eV (77%) in HSE06-D3(BJ), 0.21 eV (62%) in rev-vdW-DF2, 0.19 eV (57%) in RPBE. An apparent activation energy of sticking is only a rough measure of the saddle's energy from the gas. RPBE has no dispersion term, so can put a state that dispersion binds, as it does a large adsorbed molecule, far too high. The methods' agreement is therefore also counted without it."], "members": [{"member": "at a threefold atom at the trench's edge and the dimer atom that it bears (bare In and bare As)", "r²SCAN+rVV10": 1.4, "HSE06-D3(BJ)": 1.42, "rev-vdW-DF2": 1.37, "RPBE": 1.65}, {"member": "at the two atoms of one dimer (bare As and bare As)", "note": "Its own record lists a doubt. ", "r²SCAN+rVV10": 1.89, "HSE06-D3(BJ)": 1.97, "rev-vdW-DF2": 1.67, "RPBE": 1.79}], "agreement": {"margin": 0.03, "all methods but RPBE": {"on_each_member's_sign": {"agree": 2, "disagree": 0}, "on_each_pair's_order": {"agree": 1, "disagree": 0}}, "all methods": {"on_each_member's_sign": {"agree": 2, "disagree": 0}, "on_each_pair's_order": {"agree": 1, "disagree": 0}}, "HSE06-D3(BJ) against r²SCAN+rVV10": {"on_each_member's_sign": {"agree": 2, "disagree": 0}, "on_each_pair's_order": {"agree": 1, "disagree": 0}, "mean_difference": 0.05, "mean_absolute_difference_as_percent_of_the_mean_size": 3.0, "mean_absolute_difference_in_changes_between_members_as_percent_of_their_mean_size": 12.2}, "rev-vdW-DF2 against r²SCAN+rVV10": {"on_each_member's_sign": {"agree": 2, "disagree": 0}, "on_each_pair's_order": {"agree": 1, "disagree": 0}, "mean_difference": -0.125, "mean_absolute_difference_as_percent_of_the_mean_size": 7.6, "mean_absolute_difference_in_changes_between_members_as_percent_of_their_mean_size": 38.8}, "RPBE against r²SCAN+rVV10": {"on_each_member's_sign": {"agree": 2, "disagree": 0}, "on_each_pair's_order": {"agree": 1, "disagree": 0}, "mean_difference": 0.075, "mean_absolute_difference_as_percent_of_the_mean_size": 10.6, "mean_absolute_difference_in_changes_between_members_as_percent_of_their_mean_size": 71.4}}}, {"quantity": "the saddle's energy from the gas, in eV", "methods_and_checks": ["Plane-wave PAW DFT on slabs in the DFT code, with no zero-point terms. A learned potential proposed the structures, r²SCAN+rVV10 converged them, and any other method is a single point on those. This sort of step missed our check against measurements. Against 3 measured activation energies of hydrides' and HCl's sticking on Si(001) and Ge(001), with zero-point terms added and the lowest of our mechanisms for each, r²SCAN+rVV10 was off by 0.33 eV on average (98% of their mean size), and too low in each. On the same structures the error was 0.26 eV (77%) in HSE06-D3(BJ), 0.21 eV (62%) in rev-vdW-DF2, 0.19 eV (57%) in RPBE. An apparent activation energy of sticking is only a rough measure of the saddle's energy from the gas. RPBE has no dispersion term, so can put a state that dispersion binds, as it does a large adsorbed molecule, far too high. The methods' agreement is therefore also counted without it."], "members": [{"member": "at a threefold atom at the trench's edge and the dimer atom that it bears (bare In and bare As)", "r²SCAN+rVV10": 0.82, "HSE06-D3(BJ)": 0.62, "rev-vdW-DF2": 0.9, "RPBE": 1.65}, {"member": "at the two atoms of one dimer (bare As and bare As)", "note": "Its own record lists a doubt. ", "r²SCAN+rVV10": 1.35, "HSE06-D3(BJ)": 1.2, "rev-vdW-DF2": 1.23, "RPBE": 1.79}], "agreement": {"margin": 0.03, "all methods but RPBE": {"on_each_member's_sign": {"agree": 2, "disagree": 0}, "on_each_pair's_order": {"agree": 1, "disagree": 0}}, "all methods": {"on_each_member's_sign": {"agree": 2, "disagree": 0}, "on_each_pair's_order": {"agree": 1, "disagree": 0}}, "HSE06-D3(BJ) against r²SCAN+rVV10": {"on_each_member's_sign": {"agree": 2, "disagree": 0}, "on_each_pair's_order": {"agree": 1, "disagree": 0}, "mean_difference": -0.175, "mean_absolute_difference_as_percent_of_the_mean_size": 16.1, "mean_absolute_difference_in_changes_between_members_as_percent_of_their_mean_size": 9.4}, "rev-vdW-DF2 against r²SCAN+rVV10": {"on_each_member's_sign": {"agree": 2, "disagree": 0}, "on_each_pair's_order": {"agree": 1, "disagree": 0}, "mean_difference": -0.02, "mean_absolute_difference_as_percent_of_the_mean_size": 9.2, "mean_absolute_difference_in_changes_between_members_as_percent_of_their_mean_size": 37.7}, "RPBE against r²SCAN+rVV10": {"on_each_member's_sign": {"agree": 2, "disagree": 0}, "on_each_pair's_order": {"agree": 1, "disagree": 0}, "mean_difference": 0.635, "mean_absolute_difference_as_percent_of_the_mean_size": 58.5, "mean_absolute_difference_in_changes_between_members_as_percent_of_their_mean_size": 73.6}}}, {"quantity": "the adsorption energy, in eV", "methods_and_checks": ["Plane-wave PAW DFT on slabs in the DFT code, with no zero-point terms. A learned potential proposed the structures, r²SCAN+rVV10 converged them, and any other method is a single point on those. This sort of step missed our check against measurements. Against 3 measured activation energies of hydrides' and HCl's sticking on Si(001) and Ge(001), with zero-point terms added and the lowest of our mechanisms for each, r²SCAN+rVV10 was off by 0.33 eV on average (98% of their mean size), and too low in each. On the same structures the error was 0.26 eV (77%) in HSE06-D3(BJ), 0.21 eV (62%) in rev-vdW-DF2, 0.19 eV (57%) in RPBE. An apparent activation energy of sticking is only a rough measure of the saddle's energy from the gas. RPBE has no dispersion term, so can put a state that dispersion binds, as it does a large adsorbed molecule, far too high. The methods' agreement is therefore also counted without it."], "members": [{"member": "at a threefold atom at the trench's edge and the dimer atom that it bears (bare In and bare As)", "r²SCAN+rVV10": -0.57, "HSE06-D3(BJ)": -0.8, "rev-vdW-DF2": -0.46, "RPBE": 0.33}, {"member": "at the two atoms of one dimer (bare As and bare As)", "note": "Its own record lists a doubt. ", "r²SCAN+rVV10": -0.55, "HSE06-D3(BJ)": -0.78, "rev-vdW-DF2": -0.44, "RPBE": 0.35}], "agreement": {"margin": 0.03, "all methods but RPBE": {"on_each_member's_sign": {"agree": 2, "disagree": 0}, "on_each_pair's_order": {"agree": 0, "disagree": 0, "too_close_to_tell": 1}}, "all methods": {"on_each_member's_sign": {"agree": 0, "disagree": 2}, "on_each_pair's_order": {"agree": 0, "disagree": 0, "too_close_to_tell": 1}}, "HSE06-D3(BJ) against r²SCAN+rVV10": {"on_each_member's_sign": {"agree": 2, "disagree": 0}, "on_each_pair's_order": {"agree": 0, "disagree": 0, "too_close_to_tell": 1}, "mean_difference": -0.23, "mean_absolute_difference_as_percent_of_the_mean_size": 41.1, "mean_absolute_difference_in_changes_between_members_as_percent_of_their_mean_size": null}, "rev-vdW-DF2 against r²SCAN+rVV10": {"on_each_member's_sign": {"agree": 2, "disagree": 0}, "on_each_pair's_order": {"agree": 0, "disagree": 0, "too_close_to_tell": 1}, "mean_difference": 0.11, "mean_absolute_difference_as_percent_of_the_mean_size": 19.6, "mean_absolute_difference_in_changes_between_members_as_percent_of_their_mean_size": null}, "RPBE against r²SCAN+rVV10": {"on_each_member's_sign": {"agree": 0, "disagree": 2}, "on_each_pair's_order": {"agree": 0, "disagree": 0, "too_close_to_tell": 1}, "mean_difference": 0.9, "mean_absolute_difference_as_percent_of_the_mean_size": 160.7, "mean_absolute_difference_in_changes_between_members_as_percent_of_their_mean_size": null}}}, {"quantity": "the reaction energy, in eV", "methods_and_checks": ["Plane-wave PAW DFT on slabs in the DFT code, with no zero-point terms. A learned potential proposed the structures, r²SCAN+rVV10 converged them, and any other method is a single point on those. This sort of step missed our check against measurements. Against 3 measured activation energies of hydrides' and HCl's sticking on Si(001) and Ge(001), with zero-point terms added and the lowest of our mechanisms for each, r²SCAN+rVV10 was off by 0.33 eV on average (98% of their mean size), and too low in each. On the same structures the error was 0.26 eV (77%) in HSE06-D3(BJ), 0.21 eV (62%) in rev-vdW-DF2, 0.19 eV (57%) in RPBE. An apparent activation energy of sticking is only a rough measure of the saddle's energy from the gas. RPBE has no dispersion term, so can put a state that dispersion binds, as it does a large adsorbed molecule, far too high. The methods' agreement is therefore also counted without it."], "members": [{"member": "at a threefold atom at the trench's edge and the dimer atom that it bears (bare In and bare As)", "r²SCAN+rVV10": -0.95, "HSE06-D3(BJ)": -1.22, "rev-vdW-DF2": -0.77, "RPBE": -0.21}, {"member": "at the two atoms of one dimer (bare As and bare As)", "note": "Its own record lists a doubt. ", "r²SCAN+rVV10": -0.99, "HSE06-D3(BJ)": -1.29, "rev-vdW-DF2": -0.72, "RPBE": 0.15}], "agreement": {"margin": 0.03, "all methods but RPBE": {"on_each_member's_sign": {"agree": 2, "disagree": 0}, "on_each_pair's_order": {"agree": 0, "disagree": 1}}, "all methods": {"on_each_member's_sign": {"agree": 1, "disagree": 1}, "on_each_pair's_order": {"agree": 0, "disagree": 1}}, "HSE06-D3(BJ) against r²SCAN+rVV10": {"on_each_member's_sign": {"agree": 2, "disagree": 0}, "on_each_pair's_order": {"agree": 1, "disagree": 0}, "mean_difference": -0.285, "mean_absolute_difference_as_percent_of_the_mean_size": 29.4, "mean_absolute_difference_in_changes_between_members_as_percent_of_their_mean_size": 75.0}, "rev-vdW-DF2 against r²SCAN+rVV10": {"on_each_member's_sign": {"agree": 2, "disagree": 0}, "on_each_pair's_order": {"agree": 0, "disagree": 1}, "mean_difference": 0.225, "mean_absolute_difference_as_percent_of_the_mean_size": 23.2, "mean_absolute_difference_in_changes_between_members_as_percent_of_their_mean_size": 225.0}, "RPBE against r²SCAN+rVV10": {"on_each_member's_sign": {"agree": 1, "disagree": 1}, "on_each_pair's_order": {"agree": 0, "disagree": 1}, "mean_difference": 0.94, "mean_absolute_difference_as_percent_of_the_mean_size": 96.9, "mean_absolute_difference_in_changes_between_members_as_percent_of_their_mean_size": 1000.0}}}]}